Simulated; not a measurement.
{"formula": "RuSi", "space_group": "P2_13", "property": "a dopant's or impurity's charge states, levels and formation energy", "of": {"defect": "O on Si's site"}, "series": ["Guests on Si's site in RuSi (P2_13)", "O on Si's site in different crystals"], "results": {"r²SCAN": {"method": {"name": "r²SCAN supercell at one k-point, searched from several starting structures in PBEsol, corrected for its size, and set against HSE06's band edges, with the energies of the states that are stable or nearly so from a larger supercell of 160 atoms at four k-points", "program": "VASP 6.6.1 for the supercells and the alignment of the band edges, and our DFT code for the host's permittivities, gap in HSE06 and competing phases, with our own scripts for the search, the relaxations and the size correction", "known_error": "As it's run here, against 16 measured levels of s and p elements on a site (12 in Si or Ge), this method was 0.09 eV off on average, or 7% of the gap (34% at worst), where guessing mid-gap is 31% off. That passed our mark. It gave no value for 2 more. For impurities of all sorts it missed our pass mark in Ge, since it lacked over a fifth of the levels and it often mistook the change from one guest to another: 29 levels were 24% of the gap off on average, and mostly too high. The tests of the method as it's run here weren't blind: the calculation, and our rules for which values count, were refined after results on those cases had been seen, though nothing was fitted to them. Formation energies were checked only for 8 interstitial 3d metals in Si, and were 0.43 eV (16%) from measured ones on average, and mostly too low.", "formation_energies": "They are VASP's, all raised by 0.11 eV, which is our DFT code's difference from it on single points at a charge of 0, each with its own elements. That is because VASP's PAW files here are lighter."}, "values": {"host_band_gap_in_HSE06_eV": 0.74, "stable_charges": [0], "further_charges_may_be_stable": true, "transition_levels": [], "formation_energy_with_fermi_level_at_valence_band_top_eV": {"0": 4.03}, "formation_energy_with_fermi_level_in_mid_gap_eV": 4.03, "growth_for_these_energies": {"favours_the_defect": "most", "chemical_potentials_from_elements_at_0_K_eV": {"O": -3.87, "Si": -1.32}, "in_equilibrium_with": ["elemental Ru", "solid SiO₂ from the Materials Project"]}}, "bader_charges": {"method": "Bader's partition of r²SCAN's density in our DFT code, on VASP's structures and spins, in units of e. They are usually much smaller than formal charges.", "by_the_cell's_charge": {"0": {"guest": -0.87, "atom_that_it_replaces": 0.77, "nearest_neighbours": [{"element": "Ru", "count": 3, "mean_charge": -0.3, "in_the_perfect_crystal": -0.77}]}}}, "second_code": {"method": "Our DFT code repeated the stable states in r²SCAN as single points on VASP's structures and spins, with its own PAW files and its own energies of the elements. It then searched each for a lower electronic state, with the spin free and the atoms held. The structures, the band edges, any change in a larger supercell and any hydrogen-like estimate are taken from the first calculation, so those aren't checked.", "formation_energy_from_the_elements_in_mid_gap": {"VASP_eV": 1.36, "dft_eV": 1.47, "difference_as_percent": 8.1}, "search_by_charge": {"0": "It found no state more than 0.05 eV lower."}}}, "HSE06": {"method": {"name": "HSE06 supercell at one k-point, with the atoms relaxed from where r²SCAN left them after a search in PBEsol, and corrected for its size, with r²SCAN's changes of energy in a larger supercell of 160 atoms at four k-points", "program": "Our DFT code, after the semilocal runs in VASP 6.6.1, with our own scripts for the search, the relaxations and the size correction", "known_error": "As it's run here, against 18 measured levels of s and p elements on a site (13 in Si or Ge), this method was 0.08 eV off on average, or 9% of the gap (36% at worst), and mostly too high, where guessing mid-gap is 32% off. That passed our mark. For impurities of all sorts it missed our pass mark in Ge, since it lacked over a fifth of the levels and it often mistook the change from one guest to another: 30 levels were 24% of the gap off on average, and mostly too high. The tests of the method as it's run here weren't blind: the calculation, and our rules for which values count, were refined after results on those cases had been seen, though nothing was fitted to them."}, "values": {"host_band_gap_eV": 0.74, "stable_charges": [0], "further_charges_may_be_stable": true, "transition_levels": []}}, "DD-RSH-CAM": {"method": {"name": "DD-RSH-CAM supercell at one k-point, with the atoms relaxed from where r²SCAN left them after a search in PBEsol, and corrected for its size, with r²SCAN's changes of energy in a larger supercell of 160 atoms at four k-points", "program": "Our DFT code, after the semilocal runs in VASP 6.6.1, with our own scripts for the search, the relaxations and the size correction", "known_error": "As it's run here, against 16 measured levels of s and p elements on a site (13 in Si or Ge), this method was 0.10 eV off on average, or 10% of the gap (42% at worst), and mostly too high, where guessing mid-gap is 31% off. That passed our mark. It gave no value for 2 more. For impurities of all sorts it missed our pass mark in Ge, since it lacked over a fifth of the levels and it often mistook the change from one guest to another: 30 levels were 23% of the gap off on average, and mostly too high. The tests of the method as it's run here weren't blind: the calculation, and our rules for which values count, were refined after results on those cases had been seen, though nothing was fitted to them."}, "values": {"host_band_gap_eV": 0.47, "stable_charges": [0], "further_charges_may_be_stable": true, "transition_levels": []}}}, "agreement": "The functionals r²SCAN, HSE06 and DD-RSH-CAM agree that this defect stays neutral, with no donor or acceptor level. Further charges may be stable in each. These results aren't independent: the hybrids start from r²SCAN's structures and spins, or from each other's, and try no other charge, and r²SCAN takes HSE06's band edges.", "formation_energy_from_the_elements_in_mid_gap": {"about": "The guest comes from its element at 0 K, and any atom that it replaces returns to its own, so no compound limits their chemical potentials. The Fermi level is in the middle of HSE06's gap, and each method has its own lowest charge there. The elements have r²SCAN's structures and magnetic orders in each method, but for weak moments and moves worth under 0.05 eV, and any change that r²SCAN found in a larger supercell is added in each. Unless it's noted otherwise, the r²SCAN and rev-vdW-DF2 values are VASP's, shifted by our DFT code's difference from it on single points in r²SCAN. The HSE06 value comes from the same code and supercells as its levels, with no dispersion forces. The rev-vdW-DF2 value comes from single points in VASP on r²SCAN's structures and spins, at each charge within 0.5 eV of the lowest in r²SCAN. HSE06's and rev-vdW-DF2's formation energies haven't been checked against measurements.", "r²SCAN": {"program": "VASP, shifted towards our DFT code", "charge": 0, "energy_eV": 1.47}, "HSE06": {"program": "our DFT code", "charge": 0, "energy_eV": 2.4, "by_charge_with_fermi_level_at_valence_band_top_eV": {"0": 2.4}}, "rev-vdW-DF2": {"program": "VASP, shifted towards our DFT code", "charge": 0, "energy_eV": 1.25}, "agreement": {"on_the_sign": "they agree", "spread_eV": 1.15, "spread_as_percent_of_the_mean_size": 67}}, "explaining_quantities": {"about": "These are for the first supercell, and the charges that came out stable, except those whose energy is only an estimate. Each functional relaxes from the last one's structure, and stops once it's predicted to gain under 8 meV more (16 in r²SCAN, after its first step), so distances may be a few hundredths of an Å off its own minimum, or still the last one's. One k-point can split bonds that should be equal, by as much as 6% for a soft centre in a narrow gap, and so a splitting of that size doesn't show a real distortion. A guest's move off its site may be false too. Orbitals are Kohn–Sham ones at the supercell's one k-point, which misses the band edges, and count from that functional's own valence-band top with no correction for the cell's charge, so they aren't transition levels. The nearest atoms needn't all be bonded.", "host_band_edges_on_r²SCAN's_structure_with_the_mean_potentials_aligned": {"r²SCAN": {"valence_band_top_eV": 0.0, "conduction_band_bottom_eV": 0.29}, "HSE06": {"valence_band_top_eV": -0.31, "conduction_band_bottom_eV": 0.43}}, "host_static_permittivity_in_r²SCAN_principal_values": [49.6, 49.6, 49.6], "r²SCAN": {"moments_and_shares": "within VASP's atomic spheres", "nearest_atoms_of_the_replaced_atom_Å": {"Ru": [2.38, 2.41, 2.41, 2.42, 2.68, 2.69, 2.69], "Si": [2.92, 2.92, 2.93, 2.93, 2.93]}, "by_charge": {"0": {"no_atom_moved_in_this_functional": true, "nearest_atoms_Å": {"Ru": [2.01, 2.01, 2.01, 2.91, 2.93, 2.94, 2.96], "Si": [2.86, 2.86, 2.86, 3.15, 3.15]}, "guest_off_its_site_Å": 0.48, "largest_move_of_a_host_atom_Å": 0.11, "the_cell's_moment_μB": 0, "highest_filled_orbital": {"eV": -0.09, "percent_on_the_guest": 1}, "lowest_empty_orbital": {"eV": 0.28, "percent_on_the_guest": 0}}}}, "HSE06": {"moments_and_shares": "Hirshfeld's and Voronoi's, in our DFT code", "nearest_atoms_of_the_replaced_atom_Å": {"Ru": [2.37, 2.4, 2.4, 2.41, 2.7, 2.71, 2.71], "Si": [2.92, 2.92, 2.93, 2.93, 2.93]}, "by_charge": {"0": {"nearest_atoms_Å": {"Ru": [1.99, 1.99, 1.99, 2.96, 2.96, 2.97, 3.01], "Si": [2.85, 2.86, 2.86, 3.16, 3.16]}, "guest_off_its_site_Å": 0.51, "largest_move_of_a_host_atom_Å": 0.13, "the_cell's_moment_μB": 0, "highest_filled_orbital": {"eV": -0.2, "percent_on_the_guest": 1}, "lowest_empty_orbital": {"eV": 0.72, "percent_on_the_guest": 0}}}}, "DD-RSH-CAM": {"moments_and_shares": "Hirshfeld's and Voronoi's, in our DFT code", "nearest_atoms_of_the_replaced_atom_Å": {"Ru": [2.38, 2.41, 2.41, 2.41, 2.69, 2.7, 2.7], "Si": [2.92, 2.92, 2.93, 2.93, 2.93]}, "by_charge": {"0": {"nearest_atoms_Å": {"Ru": [1.99, 2.0, 2.0, 2.94, 2.95, 2.97, 3.0], "Si": [2.85, 2.86, 2.86, 3.16, 3.16]}, "guest_off_its_site_Å": 0.5, "largest_move_of_a_host_atom_Å": 0.12, "the_cell's_moment_μB": 0, "highest_filled_orbital": {"eV": -0.16, "percent_on_the_guest": 1}, "lowest_empty_orbital": {"eV": 0.44, "percent_on_the_guest": 0}}}}}, "structure": {"host": {"relaxed_in": "r²SCAN", "relaxed_by": "our DFT code", "cell": {"a": 4.705}, "sites": [["Ru", "4a", 0.1206, 0.1206, 0.1206], ["Si", "4a", 0.4124, 0.4124, 0.4124]], "starting_structure": "a calculated one from the Materials Project"}, "defect_in_r²SCAN": {"supercell_vectors_Å": [[0.0, -4.705, -9.41], [-9.41, 0.0, 4.705], [-4.705, 9.41, 0.0]], "the_16_nearest_atoms_from_the_guest_by_charge_Å": {"0": [["Ru", 0.72, -0.38, 1.84], ["Ru", 1.84, 0.72, -0.38], ["Ru", -0.37, 1.84, 0.72], ["Si", 0.56, 2.09, -1.86], ["Si", 2.09, -1.87, 0.56], ["Si", -1.87, 0.58, 2.09], ["Ru", -0.4, -2.79, 0.72], ["Ru", 0.71, -0.4, -2.82], ["Ru", -2.83, 0.71, -0.41], ["Ru", -1.71, -1.7, -1.72], ["Si", 0.52, -2.56, -1.76], ["Si", -2.57, -1.75, 0.51], ["Si", -1.77, 0.52, -2.57], ["Si", 2.95, 0.55, 2.1], ["Si", 2.11, 2.95, 0.55], ["Si", 0.56, 2.12, 2.95]]}}}, "notes": {"on all the methods": ["Charges from +2 to 0 were calculated, in a supercell of 72 atoms whose images lie 10.5 Å apart. There, at one mean-value k-point, away from Γ, VASP relaxed 15 defect structures with PBEsol, and then, with r²SCAN, the best at each charge that the defect held. A relaxation stops, often at its first step in the second functional, once it is predicted to gain under 4 meV more in the first or 8 meV in the second (16 after its first step), and that gain is counted. One that runs out of steps may have up to 50 meV left. The size correction (after Kumagai and Oba) uses a static permittivity of 50. Across a direct gap of only 0.43 eV that permittivity may be too large, and so the correction too small. Of the structures in PBEsol, 4 began from random distortions, at a charge of 0. Where PBEsol left other forms near the best there, the lowest few were relaxed in r²SCAN too. That stage found no clearly lower state that is counted.", "No run was made at a negative charge, since the search stops where PBEsol shows no level of the defect's own for more electrons, so such a state isn't ruled out.", "Only the nearest neighbours are listed, so longer bonds may be left out.", "Every value leaves out spin–orbit coupling, which in r²SCAN narrows the host's gap by 0.07 eV (25%).", "The host was relaxed with its symmetry kept. On a coarser k-mesh that both codes took, VASP's gap with the supercell's PAW files differs from our DFT code's in HSE06 by −0.002 eV (−0.3%), and in DD-RSH-CAM by −0.002 eV (−0.4%).", "DD-RSH-CAM's share of exact exchange comes from the electronic permittivity in r²SCAN, and wasn't made self-consistent. Fitted to the screening in the random-phase approximation on r²SCAN's bands, its inverse range is 1.54 Å⁻¹.", "The search can still miss a lower structure. In 91 settled defects of a random sample, twelve further random starting structures at each charge that they held lowered the least energy at some Fermi level by over 0.1 eV in 11, in r²SCAN's first supercell. The median of those falls was 0.4 eV (17% of the gap), and the largest 1.9 eV. Counting unstable charges too, 27 of 424 states fell by over 0.1 eV. This record's values include no such further random structures.", "To scale any error here, 0.1 eV is 13% of this crystal's gap in HSE06. The tests and other runs of ours that the methods' notes cite mostly used earlier builds of the programs."], "on r²SCAN": ["Aligned by the mean electrostatic potential, HSE06's valence-band top lies 0.31 eV below r²SCAN's, and its conduction-band bottom 0.14 eV above r²SCAN's, whose gap is 0.29 eV with the supercell's settings. Unless it is said below, a deep level stays put while those edges move, so its depth changes by that edge's shift.", "With r²SCAN, VASP also relaxed the states that are stable or nearly so in a larger supercell, of 160 atoms whose images lie 14.1 Å apart, and corrected them likewise. That changed their energies by +0.01 eV at 0. In that cell they and the perfect crystal were last relaxed with four k-points in place of one, which by itself changed their energies by up to 0.01 eV. The results include those changes, while the structures are the first cell's. Any other charge takes the change of the nearest one that was repeated. Counting from the valence-band top, the first cell alone gave no level in the gap.", "The defect is neutral at every Fermi level, with no level in the gap.", "At a charge of 0, it has 3 Ru at 2.01 Å, where Si had 7 Ru at 2.38 to 2.70 Å (of which 4 Ru are now 2.91 to 2.96 Å away), and lies 0.5 Å off the site.", "O₂ is taken as no richer than at 1000 K and 1 bar, and all else is at 0 K.", "The chemical potentials rest on energies at 0 K in r²SCAN, by our DFT code, of the elements, the host and any competing phases, each relaxed within its symmetry and searched for lower magnetic states in small cells. Those phases were picked from lists of known and predicted crystals by earlier calculations and learned potentials' estimates, so one may have been missed. Unmeasured cells that seem to be only the host with a little of the guest weren't counted."], "on HSE06": ["Our DFT code then relaxed the perfect cell and one of the defect's structures in HSE06, on the same lattice. The perfect cell's atoms moved by up to 0.02 Å, which gained 0.09 eV, and the defect's structures were given the same moves beforehand. The valence-band top and the gap of 0.74 eV are HSE06's by our DFT code for the crystal's own cell, whose atoms were relaxed likewise, but on a k-mesh and with its symmetry kept. That hardly changed the gap.", "At each structure's end our DFT code searched for a lower electronic state, with the net spin free. The atoms were held in that search, so it can miss a state that is lower only once they have moved. For the states that count it found none more than 0.03 eV lower.", "With r²SCAN, VASP also relaxed the states that are stable or nearly so in a larger supercell, of 160 atoms whose images lie 14.1 Å apart, and corrected them likewise. That changed their energies by +0.01 eV at 0. In that cell they and the perfect crystal were last relaxed with four k-points in place of one, which by itself changed their energies by up to 0.01 eV. HSE06 wasn't run in that cell, and its energies at those charges are given the same changes. Any other charge takes the change of the nearest one that was repeated.", "The defect is neutral at every Fermi level, with no level found in the gap. No positive state was found to be stable in the gap. No negative state was found to be stable in the gap.", "Counting from the valence-band top, the study from r²SCAN's energies, in the same gap, has no level in the gap.", "At a charge of 0, it has 3 Ru at 1.99 Å, where Si had 7 Ru at 2.36 to 2.72 Å (of which 4 Ru are now 2.96 to 3.01 Å away), and lies 0.5 Å off the site.", "The defect's own relaxation in HSE06 gained 0.03 eV at 0."], "on DD-RSH-CAM": ["Our DFT code then relaxed the perfect cell and one of the defect's structures in DD-RSH-CAM, on the same lattice. The perfect cell's atoms moved by up to 0.01 Å, which gained 0.03 eV, and the defect's structures were given the same moves beforehand. The valence-band top and the gap of 0.47 eV are DD-RSH-CAM's by our DFT code for the crystal's own cell, whose atoms were relaxed likewise, but on a k-mesh and with its symmetry kept. That hardly changed the gap. DD-RSH-CAM's share of exact exchange falls from 100% at short range to 3% at long range, which is the inverse of the crystal's electronic permittivity, and is half way between at 0.3 Å. Where a band edge is made of d levels whose shell isn't full, DD-RSH-CAM's gap can be far too wide: by 1 to 3 eV in the monoxides from MnO to NiO (Liu et al., 2020, J. Phys.: Condens. Matter 32, 015502). In our tests it is 0.7 eV too wide in TiO₂, whose shell is empty, and in LiCoO₂, whose cobalt has no moment, it is 6.5 eV where HSE06 gives 4.2.", "At each structure's end our DFT code searched for a lower electronic state, with the net spin free. The atoms were held in that search, so it can miss a state that is lower only once they have moved. For the states that count it found none more than 0.03 eV lower.", "With r²SCAN, VASP also relaxed the states that are stable or nearly so in a larger supercell, of 160 atoms whose images lie 14.1 Å apart, and corrected them likewise. That changed their energies by +0.01 eV at 0. In that cell they and the perfect crystal were last relaxed with four k-points in place of one, which by itself changed their energies by up to 0.01 eV. DD-RSH-CAM wasn't run in that cell, and its energies at those charges are given the same changes. Any other charge takes the change of the nearest one that was repeated.", "The defect is neutral at every Fermi level, with no level found in the gap. No positive state was found to be stable in the gap. No negative state was found to be stable in the gap.", "Counting from the valence-band top, the study from r²SCAN's energies, in HSE06's gap of 0.7 eV, has no level in the gap.", "At a charge of 0, it has 3 Ru at 1.99 Å, where Si had 7 Ru at 2.37 to 2.71 Å (of which 4 Ru are now 2.94 to 3.00 Å away), and lies 0.5 Å off the site.", "The defect's own relaxation in DD-RSH-CAM gained 0.02 eV at 0."]}, "run_times": ["HSE06 single point, with a search for lower states, in our DFT code (72 atoms): 1,705 s on 8 vCPUs (Intel Xeon).", "HSE06 relaxation, with a search for lower states, in our DFT code, 2 runs (72 atoms): 472 to 2,733 s each on 8 vCPUs (Intel Xeon).", "HSE06 band edges of the host in our DFT code, 2 runs (8 atoms): 19 to 32 s each on 16 vCPUs (AMD EPYC).", "HSE06 relaxation of the host's own cell in our DFT code (8 atoms): 15 s on 8 vCPUs (AMD EPYC).", "DD-RSH-CAM single point, with a search for lower states, in our DFT code (72 atoms): 2,291 s on 8 vCPUs (Intel Xeon).", "DD-RSH-CAM relaxation, with a search for lower states, in our DFT code, 2 runs (72 atoms): 902 to 1,767 s each on 8 vCPUs (Intel Xeon).", "DD-RSH-CAM band edges of the host in our DFT code, 2 runs (8 atoms): 22 to 37 s each on 16 vCPUs (AMD EPYC, Intel Xeon).", "DD-RSH-CAM relaxation of the host's own cell in our DFT code (8 atoms): 20 s on 8 vCPUs (AMD EPYC).", "HSE06 single point of a reference in our DFT code, 2 runs (2 atoms): 10 to 11 s each on 8 vCPUs (AMD EPYC).", "r²SCAN single point, with a search for lower states, in our DFT code, 2 runs (72 atoms): 166 to 204 s each on 8 vCPUs (Intel Xeon).", "r²SCAN single point of a reference in our DFT code, 2 runs (2 atoms): 3 to 9 s each on 8 vCPUs (AMD EPYC)."]}